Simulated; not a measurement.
{"formula": "NbVCo3", "space_group": "P-1", "property": "altermagnetism and spin splitting", "method": {"name": "r²SCAN", "program": "dft", "known_error": "Its classing of a given order agreed with a second analysis for all 137 antiferromagnets in our tests, so it is as sure as the calculated order and structure."}, "notes": ["The remaining notes are on the crystal's structure and ground state.", "r²SCAN puts the magnetic metals Cr, Fe and Co too low in energy beside many of their compounds, so one that has been made can seem unstable, most of all where that element is among its competing phases.", "r²SCAN can give a metal moments that are too large, or that the real one lacks, and can choose the wrong order."], "structure": {"cell": {"a": 4.677, "b": 4.813, "c": 6.08, "alpha": 77.35, "beta": 70.5, "gamma": 89.27}, "sites": [["Nb", "2i", 0.423, 0.2136, 0.1607], ["V", "2i", 0.3524, 0.3224, 0.6736], ["Co", "1a", 0, 0, 0], ["Co", "1c", 0, 0.5, 0], ["Co", "2i", 0.1907, 0.8746, 0.6063], ["Co", "2i", 0.1535, 0.648, 0.3089]], "relaxed_in": "r²SCAN", "starting_structure": "a calculated one from the Alexandria database"}, "values": {"is_altermagnet": false, "largest_spin_moment_within_a_sphere_μB": 1.51}, "ground_state": {"method": "r²SCAN", "program": "dft", "energy_above_hull_meV_per_atom": 82, "magnetic_order": "antiferromagnetic"}, "notes_on_the_results": {"notes": ["In the calculated order, spins are parallel out to 2.86 Å, and opposed in all of the Co3–Co3 pairs at 2.90 Å and in none of the Co3–Co4 pairs at 3.80 Å. An element's sites are numbered as they come in the structure. The real crystal's pattern can be another.", "It isn't an altermagnet, since a translation takes one spin's atoms to the other's, which makes the two spins' bands the same at every k-point. None of the orders that were searched is one."]}}